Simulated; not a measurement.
{"material": "amorphous SiO₂/largely crystalline HfO₂ with an oxide layer of 75% Sc and 25% Ga", "family": "dipole layers between amorphous silica and largely crystalline hafnia", "design": {"dopant": "Ga", "codopant": "Sc", "share": 75}, "added_cations_1e14_per_cm2": {"Ga": 1.81, "Sc": 5.44}, "method": "Learned potentials made this structure. NEP89 quenched the two films, and PET-MAD relaxed them, and then, with every mass set to 25 u, melted the middle of the stack at 5000 K, held it at 3200 K for 4.5 ps, cooled it to 1400 K in 9 ps and then to 100 K, and relaxed it. r²SCAN at 500 eV (PAW, Γ point, dipole correction) then relaxed it for up to 12 steps, towards 0.12 eV/Å. Atoms tagged 0 stayed where the potentials put them, and those tagged 2 moved as one body. The undoped stacks' and crystalline oxides' values were calculated beforehand in the DFT code, with the same PAW files. A threshold shift is the vacuum step of a blank, which is the same stack with a layer of HfO₂, less this stack's.", "check_against_measurements": "This method missed its check: for six elements, differences between mean shifts were 0.32 V off, where 0.25 was allowed and predicting no change gives 0.44. That supports a large change's direction, and not its size. The other quantities are unchecked. No measured shift was compared for Ga. Measured with Sc alone, in other stacks: −0.05 V for a whole film of its oxide, with fixed charge taken out (Adachi et al., ECS Transactions 11(4), 157, 2007).", "limits": "There is no silicon channel, gate metal or fixed charge, and the layer was put at the interface by hand. The potentials have no explicit long-range electrostatics. PET-MAD's energies favour large dipoles more than r²SCAN's do, so it probably exaggerates differences between layers. The slab's free faces can set its gap. The melt's height is fixed by an assumed volume for each oxide, which the added thickness mostly repeats.", "note": "This is one small glass. Its step scatters from glass to glass by 0.6 to 1.2 V, depending on the layer, so only the mean of many is a prediction. A state's shares are as the DFT code divides it among the atoms, and another division would give other shares.", "zero_of_the_shifts": "The blank only adds HfO₂ to HfO₂, which should shift nothing, yet its vacuum step lies 0.26 ± 0.05 V from that of the stack with no layer, for an unknown cause. So the zero of these shifts is unsure by about that much, and those from the blank were mostly more negative than the measured ones. This layer's mean shift is negative from the blank and positive from the stack with no layer, so the calculation doesn't show which way it moves a threshold.", "threshold_shift_of_all_cells_V": {"mean": -0.206, "standard_error": 0.065, "cells": 125, "mean_from_the_stack_with_no_layer": 0.062}, "r2SCAN": {"vacuum_step_hafnia_less_silica_eV": -1.54, "slab_gap_eV": 4.311, "highest_filled_state_shares": {"O": 0.95, "Si": 0.0, "Hf": 0.04, "Sc": 0.01, "Ga": 0.0}, "lowest_empty_state_shares": {"O": 0.41, "Si": 0.01, "Hf": 0.3, "Sc": 0.12, "Ga": 0.17}, "threshold_shift_V": -0.155, "largest_force_left_eV_per_angstrom": 0.099, "dopants": {"Ga": {"effective_coordination_number": 4.46, "oxygen_bond_angstrom": 1.901, "share_of_its_oxygens_on_Si": 0.0, "share_of_its_oxygens_on_Hf": 1.0}, "Sc": {"effective_coordination_number": 5.13, "oxygen_bond_angstrom": 2.096, "share_of_its_oxygens_on_Si": 0.19, "share_of_its_oxygens_on_Hf": 0.88}}, "Si_O_Si_bridges": 45, "oxygens_on_one_Si": 6, "O_O_bonds": 0}, "structure_from_the_learned_potentials": {"cell_angstrom": [10.5, 10.5, 29.0], "elements": "O O O O O Si Si O O O O O O O Si O O Si O O O Si Si Si Si O O Si O O O Si O Si O O O O O O O Si O O O Si O Si O O Si Si O O Si O Si O O Si Si O O O Si O Si O O Si O Si O O O O Hf Hf O Hf Hf O O O O O O O O Hf O O Hf Hf O Hf O Hf Hf O O O Hf O Hf Hf O Hf O Hf O O O O Hf O Hf Hf O Hf O Hf O Hf O O O O O O O O O O O O O O O Hf Hf Hf O O Sc Sc Sc O O O O O Sc Ga Ga Sc O O O O Sc O O O", "tags": "00010000110000011110000101110100111110010010011010111110110100111001111021121221221111122221212221111121122211212212122211121112221211222121211211111111111111111111", "positions_angstrom": [[8.595, 2.858, 5.452], [7.49, 2.323, 7.762], [4.572, 2.184, 8.047], [4.651, 6.891, 12.607], [8.938, 7.068, 8.704], [7.246, 3.088, 6.353], [4.482, 1.883, 6.458], [7.182, 4.684, 6.636], [7.803, 3.026, 11.813], [3.747, 0.414, 9.989], [0.291, 10.341, 8.117], [3.583, 8.041, 6.0], [9.866, 8.601, 6.411], [5.073, 6.066, 6.564], [10.054, 2.414, 6.054], [9.94, 4.634, 11.85], [2.237, 8.298, 14.538], [4.449, 1.827, 9.687], [3.519, 2.79, 10.643], [5.875, 2.416, 5.774], [7.478, 7.368, 6.602], [3.532, 6.531, 6.604], [8.811, 2.454, 8.684], [4.594, 8.349, 11.986], [6.568, 6.095, 7.139], [8.84, 3.778, 9.568], [0.808, 9.531, 12.671], [3.408, 4.21, 11.438], [2.935, 6.519, 8.125], [3.529, 5.195, 10.151], [10.207, 0.818, 5.716], [3.209, 9.513, 6.588], [4.48, 4.16, 12.682], [0.636, 8.686, 11.3], [7.626, 10.113, 15.902], [2.526, 0.491, 14.201], [9.019, 1.152, 9.608], [2.65, 5.409, 5.791], [6.499, 6.269, 8.76], [5.942, 1.835, 10.368], [4.184, 0.282, 6.212], [2.167, 3.931, 6.332], [0.95, 5.528, 9.82], [8.343, 9.506, 8.229], [10.048, 2.59, 7.664], [7.666, 6.839, 9.79], [8.259, 8.586, 13.31], [9.527, 10.202, 9.126], [7.794, 5.669, 10.921], [0.786, 3.398, 5.628], [5.304, 3.222, 13.789], [2.207, 9.6, 13.514], [9.896, 9.316, 10.451], [4.461, 8.399, 10.357], [0.726, 5.522, 11.428], [2.064, 4.099, 7.966], [3.314, 9.377, 9.759], [9.326, 6.323, 15.221], [1.741, 9.798, 5.992], [8.564, 4.252, 11.077], [8.673, 8.107, 7.435], [3.147, 9.31, 8.19], [1.885, 8.872, 10.314], [5.871, 9.161, 12.528], [7.408, 9.159, 12.054], [3.262, 2.797, 5.927], [2.335, 5.307, 9.037], [7.45, 8.187, 10.7], [7.628, 0.282, 11.787], [6.832, 1.7, 11.734], [2.081, 4.197, 18.38], [0.245, 10.005, 6.527], [3.816, 2.71, 23.481], [4.613, 4.451, 17.684], [5.071, 6.159, 19.845], [1.374, 2.71, 23.542], [8.705, 1.059, 19.426], [2.523, 4.459, 23.116], [9.023, 7.959, 21.527], [0.918, 6.096, 18.272], [10.435, 6.208, 22.017], [9.064, 9.714, 23.477], [10.137, 2.691, 19.783], [6.424, 4.273, 14.348], [2.407, 9.389, 19.382], [10.17, 7.842, 18.256], [4.897, 9.675, 19.867], [9.063, 2.713, 23.48], [6.622, 2.711, 23.534], [2.522, 0.959, 23.115], [6.303, 0.961, 21.716], [7.696, 6.325, 19.447], [7.769, 4.46, 23.109], [3.7, 4.712, 19.507], [1.374, 9.707, 23.54], [10.437, 2.711, 22.011], [9.026, 0.967, 21.524], [3.077, 4.365, 16.299], [0.896, 9.566, 18.035], [10.1, 9.866, 19.806], [3.922, 6.194, 15.552], [10.002, 4.453, 17.815], [2.522, 7.958, 23.117], [2.427, 10.065, 16.767], [8.264, 8.174, 15.289], [5.185, 6.211, 22.007], [6.299, 4.461, 21.718], [7.77, 7.96, 23.109], [9.933, 0.933, 17.585], [3.598, 0.72, 19.434], [3.775, 0.961, 21.53], [7.544, 2.825, 19.672], [6.623, 6.212, 23.533], [3.816, 9.713, 23.487], [8.604, 8.154, 19.412], [3.774, 7.965, 21.53], [0.708, 2.671, 17.901], [7.772, 0.961, 23.107], [1.051, 0.96, 21.726], [10.438, 9.708, 22.011], [10.262, 5.935, 19.944], [8.715, 4.531, 19.384], [7.264, 4.54, 17.59], [5.185, 2.711, 22.008], [4.672, 7.914, 17.892], [2.551, 6.452, 19.441], [7.535, 9.887, 19.366], [1.049, 4.462, 21.73], [1.376, 6.208, 23.548], [3.818, 6.211, 23.484], [1.806, 1.307, 18.825], [6.624, 9.712, 23.535], [2.064, 2.576, 16.356], [1.781, 7.732, 17.203], [9.02, 4.467, 21.525], [3.772, 4.465, 21.527], [9.064, 6.21, 23.489], [4.894, 9.723, 15.93], [1.051, 7.955, 21.728], [6.243, 9.91, 17.511], [5.184, 9.712, 22.012], [3.513, 8.298, 16.232], [4.634, 2.755, 19.835], [6.301, 7.962, 21.718], [5.384, 6.075, 14.21], [3.425, 1.022, 15.828], [6.243, 6.398, 17.971], [3.368, 9.271, 12.46], [1.99, 4.719, 12.118], [4.736, 1.097, 17.784], [5.876, 1.893, 13.067], [10.097, 8.808, 15.816], [0.658, 7.217, 15.361], [8.523, 1.183, 16.254], [3.71, 8.02, 19.58], [8.125, 4.674, 15.686], [6.741, 6.72, 15.495], [7.284, 1.286, 17.717], [1.416, 5.465, 16.237], [4.281, 2.963, 15.042], [6.056, 2.836, 18.276], [8.758, 2.804, 15.574], [7.377, 8.115, 17.585], [0.509, 7.106, 11.802]]}, "structure_after_r2SCAN": {"cell_angstrom": [10.5, 10.5, 29.0], "elements": "O O O O O Si Si O O O O O O O Si O O Si O O O Si Si Si Si O O Si O O O Si O Si O O O O O O O Si O O O Si O Si O O Si Si O O Si O Si O O Si Si O O O Si O Si O O Si O Si O O O O Hf Hf O Hf Hf O O O O O O O O Hf O O Hf Hf O Hf O Hf Hf O O O Hf O Hf Hf O Hf O Hf O O O O Hf O Hf Hf O Hf O Hf O Hf O O O O O O O O O O O O O O O Hf Hf Hf O O Sc Sc Sc O O O O O Sc Ga Ga Sc O O O O Sc O O O", "tags": "00010000110000011110000101110100111110010010011010111110110100111001111021121221221111122221212221111121122211212212122211121112221211222121211211111111111111111111", "positions_angstrom": [[8.595, 2.858, 5.452], [7.49, 2.323, 7.762], [4.572, 2.184, 8.047], [4.75, 6.972, 12.569], [8.938, 7.068, 8.704], [7.246, 3.088, 6.353], [4.482, 1.883, 6.458], [7.182, 4.684, 6.636], [7.751, 3.038, 11.786], [3.665, 0.409, 9.997], [0.291, 10.341, 8.117], [3.583, 8.041, 6.0], [9.866, 8.601, 6.411], [5.073, 6.066, 6.564], [10.054, 2.414, 6.054], [9.938, 4.588, 11.838], [1.994, 8.352, 14.321], [4.424, 1.793, 9.676], [3.526, 2.784, 10.637], [5.875, 2.416, 5.774], [7.478, 7.368, 6.602], [3.532, 6.531, 6.604], [8.811, 2.454, 8.684], [4.565, 8.397, 11.909], [6.568, 6.095, 7.139], [8.824, 3.786, 9.557], [0.682, 9.591, 12.494], [3.409, 4.2, 11.414], [2.935, 6.519, 8.125], [3.531, 5.195, 10.145], [10.207, 0.818, 5.716], [3.209, 9.513, 6.588], [4.509, 4.194, 12.637], [0.574, 8.625, 11.21], [7.29, 10.191, 15.6], [2.369, 0.572, 13.94], [9.035, 1.156, 9.613], [2.65, 5.409, 5.791], [6.499, 6.269, 8.76], [5.922, 1.768, 10.342], [4.184, 0.282, 6.212], [2.167, 3.931, 6.332], [0.951, 5.529, 9.825], [8.343, 9.506, 8.229], [10.048, 2.59, 7.664], [7.657, 6.85, 9.781], [8.033, 8.522, 13.26], [9.527, 10.202, 9.126], [7.822, 5.693, 10.92], [0.786, 3.398, 5.628], [5.248, 3.182, 13.762], [2.074, 9.654, 13.322], [9.824, 9.23, 10.385], [4.415, 8.368, 10.29], [0.715, 5.492, 11.427], [2.064, 4.099, 7.966], [3.258, 9.359, 9.75], [9.035, 6.404, 15.118], [1.741, 9.798, 5.992], [8.546, 4.252, 11.064], [8.673, 8.107, 7.435], [3.147, 9.31, 8.19], [1.822, 8.776, 10.225], [5.754, 9.373, 12.349], [7.311, 9.199, 11.989], [3.262, 2.797, 5.927], [2.335, 5.307, 9.037], [7.371, 8.203, 10.657], [7.672, 0.307, 11.786], [6.808, 1.687, 11.71], [1.625, 4.268, 17.997], [0.245, 10.005, 6.527], [3.345, 2.756, 23.175], [4.217, 4.496, 17.422], [4.647, 6.129, 19.568], [0.904, 2.755, 23.236], [8.308, 1.136, 19.137], [2.053, 4.505, 22.81], [8.553, 8.004, 21.221], [0.496, 6.168, 17.965], [9.964, 6.254, 21.711], [8.594, 9.76, 23.172], [9.684, 2.789, 19.358], [6.389, 4.168, 14.374], [1.926, 9.462, 19.099], [9.749, 7.887, 18.012], [4.423, 9.736, 19.567], [8.593, 2.759, 23.174], [6.152, 2.757, 23.229], [2.052, 1.005, 22.809], [5.833, 1.007, 21.41], [7.291, 6.409, 19.138], [7.299, 4.506, 22.803], [3.24, 4.747, 19.202], [0.903, 9.753, 23.234], [9.966, 2.756, 21.705], [8.556, 1.013, 21.218], [2.7, 4.433, 16.012], [0.451, 9.607, 17.679], [9.638, 9.903, 19.541], [3.641, 6.21, 15.314], [9.534, 4.641, 17.435], [2.052, 8.004, 22.811], [2.111, 10.088, 16.526], [7.948, 8.198, 15.248], [4.714, 6.257, 21.701], [5.829, 4.507, 21.412], [7.3, 8.006, 22.803], [9.584, 0.83, 17.344], [3.112, 0.787, 19.125], [3.305, 1.007, 21.224], [7.094, 2.851, 19.439], [6.153, 6.257, 23.227], [3.346, 9.759, 23.181], [8.168, 8.259, 19.13], [3.304, 8.011, 21.224], [0.21, 2.746, 17.383], [7.302, 1.007, 22.801], [0.581, 1.006, 21.42], [9.968, 9.754, 21.705], [9.851, 5.944, 19.642], [8.285, 4.58, 19.102], [6.893, 4.534, 17.399], [4.715, 2.756, 21.702], [4.258, 7.889, 17.68], [2.123, 6.502, 19.142], [7.082, 10.014, 19.074], [0.579, 4.507, 21.424], [0.905, 6.254, 23.242], [3.348, 6.257, 23.178], [1.403, 1.453, 18.396], [6.153, 9.758, 23.229], [1.701, 2.649, 15.966], [1.381, 7.761, 16.894], [8.55, 4.513, 21.219], [3.301, 4.511, 21.221], [8.594, 6.256, 23.183], [4.578, 9.728, 15.687], [0.581, 8.001, 21.422], [5.889, 10.07, 17.237], [4.714, 9.758, 21.706], [3.196, 8.319, 16.02], [4.17, 2.794, 19.545], [5.83, 8.008, 21.412], [5.23, 5.972, 14.142], [3.101, 1.095, 15.643], [5.839, 6.434, 17.685], [3.261, 9.232, 12.336], [1.996, 4.709, 12.11], [4.378, 1.145, 17.524], [5.832, 1.866, 13.03], [9.804, 8.915, 15.656], [0.358, 7.309, 15.051], [8.28, 1.166, 15.987], [3.229, 8.103, 19.298], [8.094, 4.686, 15.721], [6.459, 6.676, 15.485], [6.95, 1.425, 17.35], [1.057, 5.528, 15.854], [4.116, 2.958, 14.914], [5.638, 2.897, 18.018], [8.997, 2.798, 15.713], [6.995, 8.252, 17.319], [0.462, 7.074, 11.82]]}, "run_times": ["melt and quench of 2 cells with the learned potential PET-MAD, 64 runs (164 atoms): 4,152 to 5,146 s each on 4 vCPUs (AMD EPYC).", "r²SCAN relaxation, 127 runs (164 atoms): 97 to 1,127 s each on 16 vCPUs (AMD EPYC, Intel Xeon).", "HSE06 single point, 4 runs (164 atoms): 407 to 981 s each on 16 vCPUs (AMD EPYC, Intel Xeon)."]}